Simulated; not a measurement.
{"formula": "Sr2CaLa", "space_group": "P4mm", "property": "electric field gradients and quadrupole couplings", "method": {"name": "r²SCAN", "program": "dft", "known_error": "In our tests on 74 crystals, none a known magnet or with a U, 83 quadrupole couplings lay typically 10% from the measured ones, but small ones can be far off, and in four salts with nearly degenerate d orbitals Fe's Mössbauer splittings were mostly 1.6 to 3 times too large."}, "notes": ["The gradients are for atoms at rest. Vzz is the tensor's principal value of largest size. A coupling is the size of eQVzz/h, for the isotope's tabulated quadrupole moment Q (Stone, IAEA, INDC(NDS)-0833, 2021). A site's number counts its element's sites in the structure's order.", "The gradients are those of the magnetic state, whose order, uneven filling of the orbitals or slight distortion can give a site a gradient or an asymmetry that the structure's symmetry forbids. Where it makes a site's atoms differ, the largest is given. An NQR line leaves out the hyperfine field of that order, which would split it.", "The remaining notes are on the crystal's structure and ground state.", "r²SCAN can give a metal moments that are too large, or that the real one lacks, and can choose the wrong order."], "caution": "Some of these results are doubtful; see the notes after them.", "values": {"sites": {"Sr1": {"Vzz_1e21_V_per_m2": -2.32, "asymmetry": 0.0, "isotope": "87Sr", "quadrupole_coupling_size_MHz": 17.1, "highest_NQR_line_MHz": 2.85}, "Sr2": {"Vzz_1e21_V_per_m2": -0.85, "asymmetry": 0.0, "isotope": "87Sr", "quadrupole_coupling_size_MHz": 6.25, "highest_NQR_line_MHz": 1.04}, "Ca": {"Vzz_1e21_V_per_m2": -0.33, "asymmetry": 0.0, "isotope": "43Ca", "quadrupole_coupling_size_MHz": 0.323, "highest_NQR_line_MHz": 0.069}, "La": {"Vzz_1e21_V_per_m2": -1.2, "asymmetry": 0.0, "Vzz_axis": "along c", "isotope": "139La", "quadrupole_coupling_size_MHz": 5.97, "highest_NQR_line_MHz": 1.28}}}, "structure": {"cell": {"a": 3.994, "c": 12.139}, "sites": [["Sr", "1a", 0, 0, 0], ["Sr", "1b", 0.5, 0.5, 0.2769], ["Ca", "1a", 0, 0, 0.5312], ["La", "1b", 0.5, 0.5, 0.7425]], "relaxed_in": "r²SCAN", "starting_structure": "a calculated one from the Alexandria database"}, "ground_state": {"method": "r²SCAN", "program": "dft", "energy_above_hull_meV_per_atom": 80, "magnetic_order": "antiferromagnetic"}, "notes_on_the_results": {"notes": ["At Sr1, Sr2 and Ca, a coarser mesh of k-points may change the gradient by up to a quarter, or by 0.04 × 10²¹ V/m² where it is small."]}, "run_times": {"this_property": ["r²SCAN single point with electric field gradients, 2 runs (8 atoms, spin-polarised): 2.5 min (484 k-points) and 4.8 min (1,024 k-points) on 16 vCPUs (Intel Xeon)."]}}